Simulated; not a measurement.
{"formula": "Rh7SnBi2Te2", "space_group": "C2/m", "property": "plasma frequency and Fermi velocity", "method": {"name": "r²SCAN", "program": "The DFT code and BoltzTraP2 26.3.1", "known_error": "In our tests on 28 metals, its plasma frequencies missed the measured ones by 13% in the median and were mostly too high, most of all in the magnets Fe and FeSn, at 1.7 and 2.6 times the measured."}, "notes": ["BoltzTraP2 interpolated the bands from 5005 irreducible k-points. The sums over the Fermi surface are at 300 K, without spin–orbit coupling. The plasma frequency is Drude's, unscreened. All electrons are taken to have one mean free path λ, which isn't calculated. Correlations that make electrons heavier are left out."], "caution": "The crystal's structure or ground state is in some doubt; see the notes after the results.", "structure": {"cell": {"a": 5.659, "b": 5.682, "c": 14.93, "beta": 97.28}, "sites": [["Rh", "2a", 0, 0, 0], ["Rh", "4i", 0.1191, 0, 0.4147], ["Rh", "8j", 0.2075, 0.2499, 0.8738], ["Sn", "2b", 0, 0.5, 0], ["Bi", "4i", 0.3573, 0, 0.5874], ["Te", "4i", 0.0792, 0, 0.2373]], "relaxed_in": "r²SCAN", "starting_structure": "a calculated one from the Alexandria database"}, "values": {"plasma_frequency_eV": 3.82, "rms_fermi_velocity_1e5_m_per_s": 4.59, "resistivity_times_mean_free_path_1e-16_ohm_m2": 16.9, "lowest_plasma_frequency_eV": 1.44, "highest_plasma_frequency_eV": 4.57, "resistivity_times_mean_free_path_along_best_axis_1e-16_ohm_m2": 11.5, "resistivity_times_mean_free_path_along_worst_axis_1e-16_ohm_m2": 89.0}, "ground_state": {"method": "r²SCAN", "program": "dft", "energy_above_hull_meV_per_atom": 74, "magnetic_order": "none"}, "notes_on_the_results": {"notes": ["The plasma frequency is 4.57 eV along b, 4.55 along a and 1.44 normal to the ab plane, with a root mean square of 3.82. On their own k-mesh, these sums have 0.53 states per eV and atom at the Fermi level.", "The resistivity times λ is 11.5 × 10⁻¹⁶ Ω m² along a, 12.6 along b and 89.0 normal to the ab plane, with a harmonic mean of 16.9.", "The remaining notes are on the crystal's structure and ground state.", "Started from a learned potential's guess instead, DFT relaxes the crystal into another form, with space group I4/mmm and 20.25 Å³ per atom, which is 4 meV per atom lower."]}, "run_times": {"this_property": ["r²SCAN single point with band energies, 15 runs (12 atoms, 192 k-points): from 11 s (bands at 113 k-points) to 3.2 min (bands at 689 k-points) on 16 vCPUs, summing to 15 min.", "BoltzTraP2, band interpolation and Boltzmann transport, 4 runs (12 atoms, 12 bands): from 4 s (113 irreducible k-points) to 16 s (1,857 irreducible k-points) on 4 vCPUs (AMD EPYC), summing to 31 s.", "BoltzTraP2, band interpolation and Boltzmann transport (12 atoms, 12 bands, 5,005 irreducible k-points): 64 s on 32 vCPUs (AMD EPYC).", "Together these used 4.5 vCPU-hours."]}}